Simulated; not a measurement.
{"series": "Ions by the loss of O from Fe(O)X2, in the gas", "what_changes": "the ligand X", "about": "These values are gathered from the members' own records, and the series may have further members that aren't given here. A pair of members is compared in the methods that have both. The methods disagree on it if two put it in opposite orders, each by more than any stated margin, and it's otherwise too close to tell if one is within that margin. Signs are counted likewise. A percentage is null where the mean size is within the margin. Agreement between methods doesn't show that they're right.", "quantities": [{"quantity": "the threshold at 0 K of dissociative attachment, with the electron on what is lost, in eV", "methods_and_checks": ["A threshold is the least energy that an electron has to bring for the parts at rest, with no barrier or resonance calculated, and a negative one means that the step gives out energy. Single points in PySCF, in a triple-zeta basis with diffuse functions (quadruple zeta for CCSD(T)), on ωB97X-D3(BJ) structures, with a shared spin–orbit shift and, unless the value is vertical, zero-point energy. A member may never have been made. Each ion has the lowest form that any start reached. Other isomers weren't searched for, and may lie lower. Thresholds of attachment aren't checked against measurements."], "members": [{"member": "e⁻ + FeOF2 → FeF2 + O⁻ (X = F)", "note": "ωB97M-V is 0.60 eV from CCSD(T) for this value, so the main value is unsure. CCSD(T) is unsure, since its triples move it by 0.71 eV for this value. Its own record has more doubts.", "ωB97M-V": 0.38, "PBE0-D3(BJ)": 0.73, "r²SCAN-D4": 1.72, "CCSD(T)": 0.99}, {"member": "e⁻ + FeOCl2 → FeCl2 + O⁻ (X = Cl)", "note": "ωB97M-V is 0.69 eV from CCSD(T) for this value, so the main value is unsure. CCSD(T) is unsure, since its triples move it by 0.80 eV for this value. Its own record has more doubts.", "ωB97M-V": 0.34, "PBE0-D3(BJ)": 0.75, "r²SCAN-D4": 1.76, "B2GP-PLYP-D3(BJ)": -0.08, "CCSD(T)": 1.03}, {"member": "e⁻ + FeOBr2 → FeBr2 + O⁻ (X = Br)", "note": "ωB97M-V is 0.71 eV from CCSD(T) for this value, so the main value is unsure. CCSD(T) is unsure, since its triples move it by 0.84 eV for this value. Its own record has more doubts.", "ωB97M-V": 0.4, "PBE0-D3(BJ)": 0.84, "r²SCAN-D4": 1.86, "B2GP-PLYP-D3(BJ)": 0.03, "CCSD(T)": 1.11}, {"member": "e⁻ + FeO(OH)2 → Fe(OH)2 + O⁻ (X = OH, hydroxo)", "note": "ωB97M-V is 0.61 eV from CCSD(T) for this value, so the main value is unsure. CCSD(T) is unsure, since its triples move it by 0.82 eV for this value. Its own record has more doubts.", "ωB97M-V": 1.01, "PBE0-D3(BJ)": 1.39, "r²SCAN-D4": 2.39, "B2GP-PLYP-D3(BJ)": 0.41, "CCSD(T)": 1.63}]}, {"quantity": "the threshold at 0 K of dissociative ionisation, in eV", "methods_and_checks": ["A threshold is the least energy that an electron has to bring for the parts at rest, with no barrier or resonance calculated, and a negative one means that the step gives out energy. Single points in PySCF, in a triple-zeta basis with diffuse functions (quadruple zeta for CCSD(T)), on ωB97X-D3(BJ) structures, with a shared spin–orbit shift and, unless the value is vertical, zero-point energy. A member may never have been made. Each ion has the lowest form that any start reached. Other isomers weren't searched for, and may lie lower. The check that follows covers only the members that are marked as within it. On 16 measured thresholds of dissociative ionisation (of halomethanes, three hydrides and three carbonyls), ωB97M-V is off by a mean of 0.25 eV (2.1%), which passes the limit of 3% that was set beforehand, as do its trends."], "members": [{"member": "e⁻ + FeOF2 → FeF2⁺ + O + 2 e⁻ (X = F)", "note": "CCSD(T) is unsure, since its triples move it by 0.69 eV for this value. The double hybrid lies 0.97 eV outside the other functionals' range for this value. Either side may be wrong, as where one determinant describes a species badly. Its own record has more doubts.", "ωB97M-V": 12.81, "PBE0-D3(BJ)": 12.85, "r²SCAN-D4": 13.59, "B2GP-PLYP-D3(BJ)": 11.84, "CCSD(T)": 13.11}, {"member": "e⁻ + FeOCl2 → FeCl2⁺ + O + 2 e⁻ (X = Cl)", "note": "CCSD(T) is unsure, since its triples move it by 0.62 eV for this value. In the reference determinant of B2GP-PLYP-D3(BJ), FeOCl2 is a mixture of spins (⟨S²⟩ is 6.64, against 6.00 for a pure quintet), which makes B2GP-PLYP-D3(BJ) less sure.", "ωB97M-V": 12.18, "PBE0-D3(BJ)": 12.18, "r²SCAN-D4": 12.85, "B2GP-PLYP-D3(BJ)": 11.58, "CCSD(T)": 12.52}, {"member": "e⁻ + FeOBr2 → FeBr2⁺ + O + 2 e⁻ (X = Br)", "note": "The double hybrid lies 0.62 eV outside the other functionals' range for this value. Either side may be wrong, as where one determinant describes a species badly. In the reference determinant of B2GP-PLYP-D3(BJ), FeOBr2 is a mixture of spins (⟨S²⟩ is 6.63, against 6.00 for a pure quintet), which makes B2GP-PLYP-D3(BJ) less sure.", "ωB97M-V": 11.9, "PBE0-D3(BJ)": 11.87, "r²SCAN-D4": 12.55, "B2GP-PLYP-D3(BJ)": 11.25, "CCSD(T)": 12.24}, {"member": "e⁻ + FeO(OH)2 → Fe(OH)2⁺ + O + 2 e⁻ (X = OH, hydroxo)", "note": "CCSD(T) is unsure, since its triples move it by 0.82 eV for this value. The double hybrid lies 0.70 eV outside the other functionals' range for this value. Either side may be wrong, as where one determinant describes a species badly. Its own record has more doubts.", "ωB97M-V": 11.65, "PBE0-D3(BJ)": 11.73, "r²SCAN-D4": 12.51, "B2GP-PLYP-D3(BJ)": 10.95, "CCSD(T)": 11.99}], "agreement": {"margin": 0.05, "all methods": {"on_each_member's_sign": {"agree": 4, "disagree": 0}, "on_each_pair's_order": {"agree": 5, "disagree": 0, "too_close_to_tell": 1}}, "PBE0-D3(BJ) against ωB97M-V": {"on_each_member's_sign": {"agree": 4, "disagree": 0}, "on_each_pair's_order": {"agree": 6, "disagree": 0}, "mean_difference": 0.0225, "mean_absolute_difference_as_percent_of_the_mean_size": 0.3, "mean_absolute_difference_in_changes_between_members_as_percent_of_their_mean_size": 9.8}, "r²SCAN-D4 against ωB97M-V": {"on_each_member's_sign": {"agree": 4, "disagree": 0}, "on_each_pair's_order": {"agree": 5, "disagree": 0, "too_close_to_tell": 1}, "mean_difference": 0.74, "mean_absolute_difference_as_percent_of_the_mean_size": 6.1, "mean_absolute_difference_in_changes_between_members_as_percent_of_their_mean_size": 19.7}, "B2GP-PLYP-D3(BJ) against ωB97M-V": {"on_each_member's_sign": {"agree": 4, "disagree": 0}, "on_each_pair's_order": {"agree": 6, "disagree": 0}, "mean_difference": -0.73, "mean_absolute_difference_as_percent_of_the_mean_size": 6.0, "mean_absolute_difference_in_changes_between_members_as_percent_of_their_mean_size": 30.9}, "CCSD(T) against ωB97M-V": {"on_each_member's_sign": {"agree": 4, "disagree": 0}, "on_each_pair's_order": {"agree": 6, "disagree": 0}, "mean_difference": 0.33, "mean_absolute_difference_as_percent_of_the_mean_size": 2.7, "mean_absolute_difference_in_changes_between_members_as_percent_of_their_mean_size": 3.2}}}, {"quantity": "the threshold at 0 K of dissociative attachment, with the electron on what remains, in eV", "methods_and_checks": ["A threshold is the least energy that an electron has to bring for the parts at rest, with no barrier or resonance calculated, and a negative one means that the step gives out energy. Single points in PySCF, in a triple-zeta basis with diffuse functions (quadruple zeta for CCSD(T)), on ωB97X-D3(BJ) structures, with a shared spin–orbit shift and, unless the value is vertical, zero-point energy. A member may never have been made. Each ion has the lowest form that any start reached. Other isomers weren't searched for, and may lie lower. Thresholds of attachment aren't checked against measurements."], "members": [{"member": "e⁻ + FeOF2 → FeF2⁻ + O (X = F)", "note": "ωB97M-V is 0.66 eV from CCSD(T) for this value, so the main value is unsure. CCSD(T) is unsure, since its triples move it by 0.68 eV for this value. Its own record has more doubts.", "ωB97M-V": 0.36, "PBE0-D3(BJ)": 0.75, "r²SCAN-D4": 1.68, "CCSD(T)": 1.02}, {"member": "e⁻ + FeOCl2 → FeCl2⁻ + O (X = Cl)", "note": "ωB97M-V is 0.78 eV from CCSD(T) for this value, so the main value is unsure. CCSD(T) is unsure, since its triples move it by 0.74 eV for this value. Its own record has more doubts.", "ωB97M-V": -0.32, "PBE0-D3(BJ)": 0.21, "r²SCAN-D4": 1.17, "B2GP-PLYP-D3(BJ)": -0.62, "CCSD(T)": 0.46}, {"member": "e⁻ + FeOBr2 → FeBr2⁻ + O (X = Br)", "note": "ωB97M-V is 0.82 eV from CCSD(T) for this value, so the main value is unsure. CCSD(T) is unsure, since its triples move it by 0.79 eV for this value. Its own record has more doubts.", "ωB97M-V": -0.41, "PBE0-D3(BJ)": 0.17, "r²SCAN-D4": 1.16, "B2GP-PLYP-D3(BJ)": -0.71, "CCSD(T)": 0.41}, {"member": "e⁻ + FeO(OH)2 → Fe(OH)2⁻ + O (X = OH, hydroxo)", "note": "ωB97M-V is 0.60 eV from CCSD(T) for this value, so the main value is unsure. CCSD(T) is unsure, since its triples move it by 0.75 eV for this value. Its own record has more doubts.", "ωB97M-V": 1.41, "PBE0-D3(BJ)": 1.8, "r²SCAN-D4": 2.73, "B2GP-PLYP-D3(BJ)": 0.97, "CCSD(T)": 2.01}]}]}